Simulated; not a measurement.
{"formula": "LaBiPuO2", "space_group": "I4mm", "property": "relaxed structure and formation energy", "method": {"name": "r²SCAN", "program": "dft", "known_error": "On compounds of Pa to Cm in our tests, with or without rVV10, it missed over 50 measured formation enthalpies by 0.07 to 0.08 eV per atom and 147 volumes by 2.2% on average."}, "notes": ["A learned potential took the relaxation's first steps, and DFT finished it. No distortion of lower symmetry was looked for, except any that an order of spins or orbitals brings, so the crystal may be unstable against one.", "The values with spin–orbit coupling rest on a further run, with no atom moved and the spins started along c. All the others leave it out. With Pa to Cm we haven't tested the coupling's effect on the formation energy against measurement, and it can differ much between functionals and between programs.", "The hull is built from a list of measured and predicted phases of these elements, in the same method. Most of those were relaxed by a learned potential and then loosely by DFT, which in a few left the potential's cell as it was.", "In our tests the cohesive energies of Th to Cm missed by up to 1 eV per atom.", "Without spin–orbit coupling, which lowers free atoms of Tl, Pb, Bi and Po, the cohesive energy is too high.", "The density takes Pu's mass number as 244.", "The states at the Fermi level are averaged over about 0.1 eV.", "Our list of phases has no other structure of this formula, so none was compared.", "A partly filled 5f shell has several states in r²SCAN, and a calculation can end in one that is up to 0.1 eV per atom above the lowest, with another gap and another ranking of the magnetic orders. In our tests, r²SCAN's volumes for metals with moments on plutonium ran from 6% too small to 10% too large.", "The moments on plutonium are the spins alone, without the orbital moment, which opposes the spin and is usually as large or larger. The real moments on plutonium, and their order, may be quite different, and in many such metals they vanish. With five 5f electrons plutonium's real moment is about 1 μB at most, and with six it is zero, so a larger spin here doesn't mean a larger real moment.", "Plutonium has no stable isotope, so this crystal is radioactive.", "Without a U, r²SCAN can turn an insulating oxide or halide with moments into a metal.", "r²SCAN can give a metal moments that are too large, or that the real one lacks, and can choose the wrong order."], "caution": "Some of these results are doubtful; see the notes after them.", "values": {"formation_energy_eV_per_atom": -2.749, "energy_above_hull_meV_per_atom": 7, "cohesive_energy_eV_per_atom": 5.78, "band_gap_eV": 0.0, "states_at_fermi_level_per_eV_per_atom": 0.25, "unenhanced_sommerfeld_coefficient_mJ_per_K2_per_mol_of_atoms": 0.59, "density_g_per_cm3": 9.26, "volume_Å3_per_atom": 22.38, "magnetic_order": "antiferromagnetic", "kind_of_order_is_decided_in_this_method": true, "net_moment_μB_per_formula_unit": 0.0, "formation_energy_with_spin_orbit_eV_per_atom": -2.76, "band_gap_with_spin_orbit_eV": 0.0, "states_at_fermi_level_with_spin_orbit_per_eV_per_atom": 0.29, "dimensions_of_bonding": 3, "is_polar": true, "nearest_neighbours_Å": {"Pu–O": 2.32, "La–O": 2.37, "Bi–Pu": 3.59}, "neighbours": {"La": "4 O at 2.37 Å, 4 Bi at 3.66 Å, 4 Pu at 3.74 Å and 4 La at 4.01 Å", "Bi": "4 Pu at 3.59 Å and 4 La at 3.66 Å", "Pu": "4 O at 2.32 Å, 4 Bi at 3.59 Å and 4 La at 3.74 Å", "O": "2 Pu at 2.32 Å and 2 La at 2.37 Å"}, "lowest_mixture_of_other_formulas": [{"formula": "La2BiO2", "space_group": "I4/mmm", "share_of_atoms": 0.5, "formation_energy_eV_per_atom": -2.928, "structure_is_from": "the Materials Project"}, {"formula": "BiPu2O2", "space_group": "I4/mmm", "share_of_atoms": 0.5, "formation_energy_eV_per_atom": -2.582, "structure_is_by_analogy": true}], "energy_above_that_mixture_meV_per_atom": 7}, "structure": {"cell": {"a": 4.01, "c": 13.913}, "sites": [["La", "2a", 0, 0, 0], ["Bi", "2a", 0, 0, 0.3332], ["Pu", "2a", 0, 0, 0.6753], ["O", "4b", 0, 0.5, 0.0914]], "relaxed_in": "r²SCAN", "before_relaxation": {"source": "a calculated one from the Alexandria database", "space_group": "I4mm", "cell": {"a": 4.014, "c": 13.608}, "sites": [["La", "2a", 0, 0, 0], ["Bi", "2a", 0, 0, 0.3326], ["Pu", "2a", 0, 0, 0.6779], ["O", "4b", 0, 0.5, 0.0944]]}}, "notes_on_the_results": {"notes": ["Through its 4 O, La shares edges with 4 Pu, and corners with 4 La (La–O–La 115°). Through its 4 O, Pu shares edges with 4 La, and corners with 4 Pu (Pu–O–Pu 120°). That count leaves out Bi.", "The formation energy is relative to double hcp La, rhombohedral Bi, distorted δ-Pu (not its usual form, antiferromagnetic in r²SCAN, unlike the real metal) and O₂ molecules.", "The starting structure's symmetry leaves electrons in a partly filled degenerate level, so strains that split it were tried too, and led to this state.", "Spin–orbit coupling, which the search of orders leaves out, splits an f shell's levels by itself, so the real crystal may gain nothing by distorting.", "Its electrons could fill whole bands, but these overlap the next by at least 0.72 eV. DFT can miss strong correlation in the 5f bands of plutonium, so the real states at the Fermi level may be quite different."]}, "run_times": {"relaxation_and_ground_state": ["The learned potential PET-OMat, first guess at the structure, which DFT may not use (5 atoms): 9 s on 4 vCPUs (Intel Xeon).", "r²SCAN single point, 12 runs (spin-polarised): from 15 s (5 atoms, 100 k-points, light settings) to 4.0 min (10 atoms, 64 k-points, light settings) on 4 vCPUs (Intel Xeon), summing to 12 min.", "r²SCAN single point, 4 runs (10 atoms, 144 k-points, spin-polarised, light settings): 22 to 69 s each on 16 vCPUs (Intel Xeon), summing to 2.7 min.", "r²SCAN relaxation (5 atoms, 400 k-points, spin-polarised, 6 steps): 2.9 min on 4 vCPUs (Intel Xeon).", "r²SCAN relaxation, 8 runs (spin-polarised): from 68 s (5 atoms, 336 k-points, 8 steps) to 25 min (10 atoms, 200 k-points, 9 steps) on 16 vCPUs (Intel Xeon), summing to 62 min.", "r²SCAN relaxation (10 atoms, 420 k-points, spin-polarised, 5 steps): 17 min on 32 vCPUs (Intel Xeon).", "r²SCAN relaxation, with its SCF unconverged, 4 runs (spin-polarised): from 2.4 min (10 atoms, 168 k-points) to 5.4 min (10 atoms, 420 k-points) on 16 vCPUs (Intel Xeon), summing to 14 min.", "r²SCAN single point with band energies (10 atoms, 420 k-points, bands at 301 k-points, spin-polarised): 15 min on 16 vCPUs (Intel Xeon).", "r²SCAN single point with density of states (10 atoms, 90 k-points, 720-point k-mesh for the density of states, spin-polarised): 4.6 min on 16 vCPUs (Intel Xeon).", "r²SCAN+SOC single point with density of states (10 atoms, 90 k-points, 720-point k-mesh for the density of states): 26 min on 16 vCPUs (Intel Xeon).", "Together these used 43 vCPU-hours."]}}